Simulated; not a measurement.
{"fragment": "BH2Cl", "formula": "BH2Cl", "face": "Ni(111)", "about": "Part of a network of reactions for the thermal atomic layer deposition of Ni on itself. The slab was cut from the crystal at rev-vdW-DF2's lattice (a = 3.497 Å), and is 6.1 Å thick, with its lowest 50% of atoms held. It's a magnet in rev-vdW-DF2, with up to 0.7 μB on an atom, and the learned potentials that proposed its structures take no spin. In rev-vdW-DF2's tests of this slab with Cl, CO and an adatom, a finer k-mesh than the energies' moved an energy of adsorption by up to 0.01 eV (0.8%), a wider cell (where the site was the same) by 0.007 eV (0.4%), and more held layers by 0.01 eV (0.6%), where the percentages are of those energies' mean size. r²SCAN+rVV10 makes the clean slab a stronger magnet than rev-vdW-DF2 does (0.81 μB an atom against 0.65), and can stand apart on it: counted from CH₄ and H₂, it puts a C atom 0.48 eV higher, against at most 0.13 on the pure metals without spin.", "method": "Plane-wave PAW DFT. rev-vdW-DF2 made the structures and vibrations, from starts that learned potentials proposed, and r²SCAN+rVV10, optB88-vdW and RPBE are single points on those structures. optB88-vdW is close kin to rev-vdW-DF2, so their agreement shows little, and RPBE has no dispersion, so it binds large fragments too weakly. A star marks what is adsorbed. Each fragment is alone in its cell on a clean face, where a film that grows is crowded and rough. Energies are electronic, with no zero-point energy unless they say so. The slab is Ni64, with its lowest 32 atoms held, in a cell of 0.85 nm² by 22.5 Å, with a dipole correction. Its k-mesh is 2×2 shifted for structures and 3×3 shifted for energies, which are extrapolated from a Gaussian smearing of 0.2 eV. Each energy had a search for lower electronic states. rev-vdW-DF2's also tested for a magnet, and the other methods have spin only where it found one. Free molecules and solids were relaxed in rev-vdW-DF2 too, in cells and meshes of their own, and each method has one cutoff for them and the slab. Atoms count as bonded within 1.22 times the sum of their covalent radii plus 0.1 Å, and hollows of different stacking aren't told apart. Wavenumbers are with the slab held still, so by the reduced mass the stretch of a bond to one of its atoms is too low, by up to about half where that atom is much the lighter.", "search": "The learned potential PET-MAD relaxed 40 starts, which were made by docking it at random sites. It then tried 16 changes to the lowest. Another learned potential relaxed 96 more starts. DFT relaxed 2 of the proposed structures.", "known_errors": ["Against 9 binding energies of H, O and small molecules on Ru, Rh and Ir, derived from measurements, the mean absolute error was 0.33 eV (29% of the mean size) in rev-vdW-DF2, 0.49 (43%) in r²SCAN+rVV10, 0.33 (29%) in optB88-vdW and 0.29 (25%) in RPBE. In rev-vdW-DF2, all of them were too strong. RPBE's error is mostly that of NH₃ and two alkanes, which it binds too weakly or not at all. In rev-vdW-DF2, 7 differences between them of over 0.2 eV (0.61 on average) were 25% off, and 100% had the right sign. So rev-vdW-DF2 missed our pass mark (0.2 eV and 25%, with differences under 50% off and 85% right in sign). Trends between faces are barely tested. No measured case had a halogen, a precursor or a large ligand, or was on Mo or a compound.", "A random 75 early fragments were searched again, about three times as hard and from another seed. In rev-vdW-DF2 that found a state over 0.1 eV lower (3% of a mean formation energy) in 6 of them, by at most 0.8 eV. The larger ones among them had had about 50 to 65 starts on PET-MAD, where later ones have 112."], "first_starts_that_became_something_else_on_PET-MAD": {"BH2* + Cl*": 11, "BCl* + 2 H*": 3}, "adsorption_energy_eV": {"reaction": "BH2Cl(g) → BH2Cl*", "rev-vdW-DF2": -1.9, "r²SCAN+rVV10": -2.26, "optB88-vdW": -1.76, "RPBE": -1.05, "range": "1.21 eV, 69% of their mean size (0.50 eV without RPBE)", "signs": "agree"}, "formation_energy_eV": {"reaction": "BH3(g) + HCl(g) → BH2Cl* + H2(g)", "rev-vdW-DF2": -2.85, "r²SCAN+rVV10": -3.2, "optB88-vdW": -2.72, "RPBE": -1.93, "range": "1.27 eV, 47% of their mean size (0.48 eV without RPBE)", "signs": "agree"}, "desorption": {"about": "Whole, by detailed balance with an ideal gas, assuming that every collision sticks with no barrier, on 15 sites a nm². It may react sooner. The adsorbate's atoms vibrate harmonically on a rigid slab, with imaginary modes and those under 50 cm⁻¹ raised to that, which understates the entropy of what is loosely bound.", "°C": [200, 300, 400], "rev-vdW-DF2_zero_point_change_on_adsorbing_eV": 0.02, "free_energy_of_adsorption_at_10_Pa_eV": {"rev-vdW-DF2": [-0.65, -0.39, -0.13], "r²SCAN+rVV10": [-1.01, -0.75, -0.5], "optB88-vdW": [-0.51, -0.25, 0.0], "RPBE": [0.2, 0.46, 0.72]}, "log10_rate_constant_per_s": {"rev-vdW-DF2": [-2.9, 0.6, 3.0], "r²SCAN+rVV10": [-6.7, -2.6, 0.3], "optB88-vdW": [-1.4, 1.8, 4.0], "RPBE": [6.2, 8.1, 9.4], "range": [12.9, 10.7, 9.1], "range_without_RPBE": [5.3, 4.4, 3.7]}}, "in_rev-vdW-DF2": {"bonded": "B to 3 Ni; H to 1 Ni (×2); Cl to 1 Ni", "bonds_to_the_slab_Å": {"B1–Ni(s)": [2.01, 2.01, 2.12], "H2–Ni(s)": [1.68], "H3–Ni(s)": [1.68], "Cl4–Ni(s)": [2.38]}, "own_bonds_Å": {"B1–H2": 1.3, "B1–H3": 1.3, "B1–Cl4": 1.85}, "bader_charge_e": -0.32, "bader_charges_e": {"B1": 1.14, "H2": -0.44, "H3": -0.44, "Cl4": -0.58}, "work_function_eV": {"clean": 5.33, "with_it": 5.13}, "d_band_centre_of_the_bonded_atoms_when_clean_eV": -1.46, "moment_of_the_cell_μB": {"clean": 41.45, "with_it": 40.75}, "largest_move_of_a_slab_atom_Å": 0.1, "wavenumbers_cm-1": "79 97 177 370 398 622 639 840 1048 1230 1853 1907", "structure_Å": "B1 0.00 0.00 1.51; H2 1.13 0.60 1.75; H3 0.04 -1.27 1.75; Cl4 -1.37 0.79 2.47; Ni(s) -1.37 0.79 0.10; Ni(s) -0.11 -1.41 0.08; Ni(s) 1.17 0.80 0.08"}, "run_times": ["a search for a fragment's poses with the learned potential PET-MAD (68 atoms): 137 s on 16 vCPUs (AMD EPYC).", "relaxations with a learned potential, and not DFT (68 atoms): 14 s on one shared H100.", "rev-vdW-DF2 relaxation of a slab, 3 runs (64 to 68 atoms): 78 to 191 s each on 16 vCPUs (AMD EPYC, Intel Xeon).", "rev-vdW-DF2 single point on a slab, with a search for lower electronic states, 3 runs (64 to 68 atoms): 145 to 330 s each on 16 vCPUs (AMD EPYC, Intel Xeon).", "r²SCAN+rVV10 single point on a slab, with a search for lower electronic states, 2 runs (64 to 68 atoms): 359 to 550 s each on 16 vCPUs (AMD EPYC, Intel Xeon).", "optB88-vdW single point on a slab, with a search for lower electronic states, 2 runs (64 to 68 atoms): 158 to 197 s each on 16 vCPUs (AMD EPYC).", "RPBE single point on a slab, with a search for lower electronic states, 2 runs (64 to 68 atoms): 115 to 316 s each on 16 vCPUs (AMD EPYC, Intel Xeon).", "rev-vdW-DF2 force constants of an adsorbate by finite differences in the DFT code (68 atoms): 463 s on 16 vCPUs (AMD EPYC)."]}